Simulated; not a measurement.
{"property": "core-level binding energies and their shifts (XPS)", "surface": "bare AlN(10-10)", "species": "What this step leaves on the surface.", "step": "Dissociative adsorption, on bare AlN(10-10): TiCl₄ dissociates at its bond to Cl", "equation": "TiCl₄ → TiCl₃* + Cl*", "notation": "A star marks what is bound to the surface.", "molecules": ["TiCl₄, titanium tetrachloride"], "structure_from": "r²SCAN+rVV10 in our DFT code relaxed it, after a search with a learned potential. In that functional the step's energy is -4.11 eV, where a negative one is downhill. That doesn't show that the step occurs, and the product may have lower forms.", "series": ["Core levels after a step on several surfaces: TiCl₄ dissociates at its bond to Cl, changing the surface", "Core levels after a step on bare AlN(10-10): MCl₄ dissociates at its bond to Cl, changing the central atom M", "Core levels after a step on bare AlN(10-10): TiL₄ dissociates at its bond to L, changing the ligand L"], "slab": "The slab was cut from the bulk crystal, with 4 bilayers and a bare, relaxed back. The lowest 2 are held. Here its cell has 48 Al, 48 N, Ti and 4 Cl in all, on 0.93 nm², which makes 1.08 of the added species per nm².", "definition": "A binding energy is the energy that takes one electron out of that atom's core shell, with the other electrons relaxed and the nuclei held, as in the main line of an X-ray photoelectron spectrum (XPS). It counts from the clean face's vacuum level, with the substrate's own lines held where they are on the clean face, as spectra are aligned in practice. A measured spectrum counts from the sample's Fermi level, and so lies several eV lower, so it's the distances between the lines here, the substrate's included, that compare with one. A shift is this line less the other, so that a positive one is a higher binding energy. Its initial-state part is the change in the depth of the shell's Kohn–Sham level without a hole, and its final-state part is the rest, which is negative where the hole is better screened. Satellites, multiplets and vibrations are left out.", "method": "Plane-wave PAW DFT in VASP 6.6.1, in r²SCAN, HSE06 and PBEsol, all on that one structure, with a cutoff of 450 eV, real-space projectors, Gaussian smearing of 0.05 eV, the Γ point, and the Coulomb kernel cut off across the vacuum. The PAW files are Al_GW, N_GW, Ti_sv and Cl_GW. Each energy is the difference of two self-consistent total energies, with and without the hole (ΔSCF). The hole is spherical and has no spin, and the rest of the core is frozen. The runs have no spin. The electron leaves the slab. Our own classical correction turns the thin slab, with a hole in every cell, into a thick solid with one hole. It treats the hole as a charge in a layered dielectric (after Komsa and Pasquarello, Phys. Rev. Lett. 110, 095505, 2013), whose permittivity is the slab's own answer to a field in r²SCAN. With a hole the bands' fillings are held, with few or no empty bands, so VASP's warnings of too few bands and of their order are expected. The energy is minimised until a step gains under 3 meV, or for at most 16 steps (twice, if those still gain over 30), in PBEsol from the ground state's orbitals, and then in each other functional from the last one's. That aims at the state which grows out of the ground state, though where the hole pulls an empty level down, electrons can drift into it. Charges are Bader's, from critic2, and count the hole's own. They're only a rough guide to a shift, since a hole makes its atom's basin swell, and the border between two atoms of one element moves easily. So a species' gain of Bader electrons overstates what the hole draws from the slab, most of all where its atom is bonded to the surface. A bond here is a distance within about 0.4 Å of the sum of two covalent radii.", "scale": "The calculation gives only differences, so each functional is made to match one measured line of each element, which no shift depends on: Ti 2p3/2 at 453.8 eV from the Fermi level in titanium (as given by the X-Ray Data Booklet), with HSE06 made to match r²SCAN on TiCl4 gas instead; Cl 2p3/2 at 207.39 eV in HCl gas (as given by Beach, 1985); Al 2p3/2 at 72.7 eV from the Fermi level in aluminium (as given by Preobrajenski et al., 2021), with HSE06 made to match r²SCAN on AlCl3 gas instead; N 1s at 405.52 eV in NH3 gas (as given by Jana and Herbert, 2023). ", "known_errors": "Our lab check was on OH, water and small molecules on oxides, half of them on TiO₂. r²SCAN missed 14 measured shifts between two lines of one element in one sample by 0.30 eV on average, or 11% of their mean size (HSE06 by 0.31 eV and PBEsol by 0.29 eV), and by 1.1 at most, and had the right sign in 14 of the 14 of 0.2 eV or more. It missed 4 distances between lines of unlike elements by 0.34 eV on average, or 0.16% (HSE06 by 0.26 eV and PBEsol by 0.53 eV), and by 0.5 at most. That met our own marks. It had no case like this one, with such a species on this sort of substrate, so these values' errors may be larger. A transition metal's own line in a compound is less sure: r²SCAN missed 6 measured shifts of Ti, Cr, Fe and Co between gases by 0.45 eV on average, or 18% (HSE06 by 0.30 eV). The scale of Ti and Al is set in a metallic crystal, and carries over to other materials less well. On such scales r²SCAN's binding energies of gases were off from measurements by -0.1 to +0.1 eV for Sn, -1.2 to -0.3 eV for Ti, -1.1 to -0.3 eV for Cr, +0.3 to +0.4 eV for Fe and +0.2 to +0.9 eV for Co (at most 0.3%), and no other element was tested. A distance between such a line and another element's has that error too, and shifts between like compounds should be surer. On the molecules by which we chose the PAW files, r²SCAN's shifts differed on average from those of all-electron PySCF, whose whole core relaxes, by 0.09 eV for Ti (3%; 3 molecules; 0.10 eV in the final-state part alone), 0.09 eV for Cl (3%; 7 molecules; 0.03 eV in the final-state part alone), 0.15 eV for Al (6%; 6 molecules; 0.09 eV in the final-state part alone) and 0.04 eV for N (1%; 8 molecules; 0.02 eV in the final-state part alone). In tests on a few insulators and semiconductors, a line moved by 0.03 eV on average and 0.16 at most with the holes twice as far apart, at the same coverage (21 holes, in PBEsol); by 0.03 eV on average and 0.10 at most with a thicker slab (9 holes, in PBEsol); by 0.01 eV on average and 0.08 at most with a finer k-mesh (15 holes, in PBEsol); by 0.03 eV on average and 0.13 at most with a cutoff of 600 eV and exact projectors (9 holes, in r²SCAN). Between our thin slabs of one compound, the distance of the substrate's own lines from each other varies by up to about 0.4 eV (0.7 in SrTiO₃). No shift of a surface species from a free molecule was checked against measurements, and such a one also has the error of the face's vacuum level. The lines are for this coverage, and include the field of the species in the other cells. In three PBEsol tests outside metals, a quarter of the coverage moved a line by 0.14 to 0.37 eV, or 14 to 27% of the species' change to the vacuum level. A line also depends on its structure: bonds 0.02 Å shorter moved one molecule's Hf 4f by 0.22 eV.", "doubts_on_the_structure": ["Each line's atom is described by its bonds in the structure that was used."], "substrate": {"about": "Its own lines are of a hole on one atom near the clean slab's middle, which is only 4 Å under its outermost atoms, moved by their initial-state shifts to the mean of that element's atoms there.", "binding_energy_eV": {"Al 2p3/2": {"r²SCAN": 77.53, "HSE06": 77.4, "PBEsol": 77.48}, "N 1s": {"r²SCAN": 401.11, "HSE06": 401.12, "PBEsol": 401.35}}, "electronic_permittivity_in_the_slab's_middle_in_r²SCAN": 4.3, "change_of_the_vacuum_level_from_the_clean_face's_in_r²SCAN_eV": 1.0}, "lines": [{"line": "Ti 2p3/2", "atom": "Ti1", "which_is": "Ti in Cl3Ti, bonded to 3 Cl, and to 2 N of the surface", "atoms_like_it_with_itself": 1, "bond_lengths_ang": {"Cl": [2.24, 2.49, 2.55], "surface N": [1.78, 2.13]}, "height_over_the_clean_face's_outermost_heavy_atom_ang": 1.6, "rerun": "So r²SCAN and HSE06 were run again from r²SCAN's own ground state, which stops sooner, with less of that transfer, and those are the values here. Where a transfer is real, the first value may be the better one. PBEsol's correction for the images takes the new dipole too. At first r²SCAN gave 461.43 eV.", "doubt": "Its energy was slow to settle, probably as electrons drifted into a level that the hole pulls down. So every functional's value may include some or all of that transfer, and a measured line may be split, or lie higher. ", "binding_energy_eV": {"r²SCAN": 461.69, "HSE06": 461.66, "PBEsol": 461.38}, "shifts": [{"from": "free TiCl4's Ti bonded to 4 Cl", "eV": {"r²SCAN": -3.27, "HSE06": -3.29, "PBEsol": -3.18}, "initial-state_part_in_r²SCAN_eV": -1.54, "final-state_part_in_r²SCAN_eV": -1.73}], "in_r²SCAN": {"bader_charge_without_and_with_the_hole_e": [1.97, 1.7], "species'_gain_of_bader_electrons_with_the_hole": 0.8, "correction_for_the_hole's_images_already_included_eV": 3.51}}, {"line": "Cl 2p3/2", "atom": "Cl2", "which_is": "Cl, bonded to 2 Al of the surface", "atoms_like_it_with_itself": 1, "bond_lengths_ang": {"surface Al": [2.33, 2.49]}, "height_over_the_clean_face's_outermost_heavy_atom_ang": 1.9, "binding_energy_eV": {"r²SCAN": 203.59, "HSE06": 203.51, "PBEsol": 203.63}, "shifts": [{"from": "free TiCl4's Cl bonded to Ti", "eV": {"r²SCAN": -2.44, "HSE06": -2.55, "PBEsol": -2.4}, "initial-state_part_in_r²SCAN_eV": -1.41, "final-state_part_in_r²SCAN_eV": -1.03}], "in_r²SCAN": {"bader_charge_without_and_with_the_hole_e": [-0.84, -0.05], "species'_gain_of_bader_electrons_with_the_hole": 0.15, "correction_for_the_hole's_images_already_included_eV": 3.58}}, {"line": "Cl 2p3/2", "atom": "Cl3", "which_is": "Cl in Cl3Ti, bonded to Ti, and to Al of the surface", "atoms_like_it_with_itself": 1, "bond_lengths_ang": {"Ti": [2.55], "surface Al": [2.26]}, "height_over_the_clean_face's_outermost_heavy_atom_ang": 2.1, "binding_energy_eV": {"r²SCAN": 204.13, "HSE06": 204.09, "PBEsol": 204.16}, "shifts": [{"from": "free TiCl4's Cl bonded to Ti", "eV": {"r²SCAN": -1.89, "HSE06": -1.97, "PBEsol": -1.87}, "initial-state_part_in_r²SCAN_eV": -0.84, "final-state_part_in_r²SCAN_eV": -1.05}], "in_r²SCAN": {"bader_charge_without_and_with_the_hole_e": [-0.77, -0.03], "species'_gain_of_bader_electrons_with_the_hole": 0.21, "correction_for_the_hole's_images_already_included_eV": 3.63}}, {"line": "Cl 2p3/2", "atom": "Cl4", "which_is": "Cl in Cl3Ti, bonded to Ti, and to Al of the surface", "atoms_like_it_with_itself": 1, "bond_lengths_ang": {"Ti": [2.49], "surface Al": [2.27]}, "height_over_the_clean_face's_outermost_heavy_atom_ang": 2.0, "binding_energy_eV": {"r²SCAN": 204.93, "HSE06": 204.91, "PBEsol": 204.91}, "shifts": [{"from": "free TiCl4's Cl bonded to Ti", "eV": {"r²SCAN": -1.1, "HSE06": -1.15, "PBEsol": -1.12}, "initial-state_part_in_r²SCAN_eV": 0.04, "final-state_part_in_r²SCAN_eV": -1.14}], "in_r²SCAN": {"bader_charge_without_and_with_the_hole_e": [-0.77, -0.05], "species'_gain_of_bader_electrons_with_the_hole": 0.21, "correction_for_the_hole's_images_already_included_eV": 3.6}}, {"line": "Cl 2p3/2", "atom": "Cl5", "which_is": "Cl in Cl3Ti, bonded to Ti", "atoms_like_it_with_itself": 1, "bond_lengths_ang": {"Ti": [2.24]}, "height_over_the_clean_face's_outermost_heavy_atom_ang": 3.6, "binding_energy_eV": {"r²SCAN": 202.96, "HSE06": 202.94, "PBEsol": 203.05}, "shifts": [{"from": "free TiCl4's Cl bonded to Ti", "eV": {"r²SCAN": -3.07, "HSE06": -3.12, "PBEsol": -2.98}, "initial-state_part_in_r²SCAN_eV": -1.81, "final-state_part_in_r²SCAN_eV": -1.26}], "in_r²SCAN": {"bader_charge_without_and_with_the_hole_e": [-0.57, 0.09], "species'_gain_of_bader_electrons_with_the_hole": 0.36, "correction_for_the_hole's_images_already_included_eV": 3.86}}, {"line": "Al 2p3/2", "atom": "Al6", "which_is": "surface Al bonded to 3 N, and to Cl of the species", "atoms_like_it_with_itself": 2, "bond_lengths_ang": {"N": [1.79, 1.89, 1.9], "species Cl": [2.26]}, "height_over_the_clean_face's_outermost_heavy_atom_ang": 0.0, "binding_energy_eV": {"r²SCAN": 77.9, "HSE06": 77.8, "PBEsol": 77.82}, "shifts": [{"from": "the substrate's own line", "eV": {"r²SCAN": 0.37, "HSE06": 0.39, "PBEsol": 0.34}, "initial-state_part_in_r²SCAN_eV": 0.27, "final-state_part_in_r²SCAN_eV": 0.1}], "in_r²SCAN": {"bader_charge_without_and_with_the_hole_e": [2.39, 2.63], "range_of_the_like_atoms'_initial-state_shifts_from_this_one_eV": [0.0, 0.38], "correction_for_the_hole's_images_already_included_eV": 3.42}}, {"line": "Al 2p3/2", "atom": "Al7", "which_is": "surface Al bonded to 3 N, and to Cl of the species", "atoms_like_it_with_itself": 2, "bond_lengths_ang": {"N": [1.88, 1.88, 1.94], "species Cl": [2.33]}, "height_over_the_clean_face's_outermost_heavy_atom_ang": 0.0, "binding_energy_eV": {"r²SCAN": 78.84, "HSE06": 78.76, "PBEsol": 78.71}, "shifts": [{"from": "the substrate's own line", "eV": {"r²SCAN": 1.31, "HSE06": 1.35, "PBEsol": 1.23}, "initial-state_part_in_r²SCAN_eV": 1.22, "final-state_part_in_r²SCAN_eV": 0.09}], "in_r²SCAN": {"bader_charge_without_and_with_the_hole_e": [2.4, 2.56], "range_of_the_like_atoms'_initial-state_shifts_from_this_one_eV": [0.0, 0.16], "correction_for_the_hole's_images_already_included_eV": 3.42}}, {"line": "N 1s", "atom": "N8", "which_is": "surface N bonded to 2 Al, and to Ti of the species", "atoms_like_it_with_itself": 1, "bond_lengths_ang": {"Al": [1.9, 1.95], "species Ti": [1.78]}, "height_over_the_clean_face's_outermost_heavy_atom_ang": 0.3, "binding_energy_eV": {"r²SCAN": 401.43, "HSE06": 401.52, "PBEsol": 401.66}, "shifts": [{"from": "the substrate's own line", "eV": {"r²SCAN": 0.32, "HSE06": 0.4, "PBEsol": 0.3}, "initial-state_part_in_r²SCAN_eV": 0.73, "final-state_part_in_r²SCAN_eV": -0.41}], "in_r²SCAN": {"bader_charge_without_and_with_the_hole_e": [-1.76, -1.43], "correction_for_the_hole's_images_already_included_eV": 3.53}}, {"line": "N 1s", "atom": "N9", "which_is": "surface N bonded to 3 Al, and to Ti of the species", "atoms_like_it_with_itself": 1, "bond_lengths_ang": {"Al": [1.85, 1.92, 1.98], "species Ti": [2.13]}, "height_over_the_clean_face's_outermost_heavy_atom_ang": 0.1, "binding_energy_eV": {"r²SCAN": 401.45, "HSE06": 401.51, "PBEsol": 401.67}, "shifts": [{"from": "the substrate's own line", "eV": {"r²SCAN": 0.34, "HSE06": 0.39, "PBEsol": 0.31}, "initial-state_part_in_r²SCAN_eV": 0.6, "final-state_part_in_r²SCAN_eV": -0.26}], "in_r²SCAN": {"bader_charge_without_and_with_the_hole_e": [-2.21, -1.69], "correction_for_the_hole's_images_already_included_eV": 3.46}}, {"line": "N 1s", "atom": "N10", "which_is": "surface N bonded to 4 Al", "atoms_like_it_with_itself": 1, "bond_lengths_ang": {"Al": [1.88, 1.89, 1.89, 1.91]}, "height_over_the_clean_face's_outermost_heavy_atom_ang": -0.1, "binding_energy_eV": {"r²SCAN": 401.02, "HSE06": 401.04, "PBEsol": 401.27}, "shifts": [{"from": "the substrate's own line", "eV": {"r²SCAN": -0.09, "HSE06": -0.08, "PBEsol": -0.08}, "initial-state_part_in_r²SCAN_eV": -0.18, "final-state_part_in_r²SCAN_eV": 0.09}], "in_r²SCAN": {"bader_charge_without_and_with_the_hole_e": [-2.38, -1.75], "correction_for_the_hole's_images_already_included_eV": 3.4}}], "agreement_of_the_functionals": {"shifts_whose_sign_they_agree_on": 9, "shifts_whose_sign_they_disagree_on": 0, "other_shifts_within_0.1_eV_of_zero_in_one_or_more": 1, "their_mean_span": "0.09 eV, or 7% of the shifts' mean size"}, "clean_face's_top_atoms'_binding_energies_in_r²SCAN_eV": ["N bonded to 3 Al, 0.0 Å deep: 400.17", "Al bonded to 3 N, 0.2 Å deep: 78.31", "Al bonded to 4 N, 0.8 Å deep: 77.14", "N bonded to 4 Al, 0.8 Å deep: 401.69"], "structure": {"about": "In Å, with z along the outward normal. The atoms with lines are numbered, and the rest of the species and the slab's nearest atoms follow.", "cell_ang": [[10.556, 0.0, 0.0], [-4.685, 8.773, 0.0], [0.0, 0.0, 23.0]], "atoms": ["Ti1 0.00 0.00 0.00", "Cl2 -3.74 1.20 0.36", "Cl3 0.01 2.50 0.50", "Cl4 0.91 -2.27 0.46", "Cl5 -0.90 -0.15 2.05", "Al6 0.07 3.52 -1.52", "Al7 -2.76 2.13 -1.54", "N8 -1.15 -0.41 -1.30", "N9 1.49 0.56 -1.42", "N10 -3.56 3.83 -1.67", "N -0.71 5.12 -1.57", "Al 2.46 -0.98 -1.72", "N -3.66 0.77 -2.48", "Al -5.21 3.31 -2.44", "Al -2.21 4.85 -2.50", "N 1.78 3.59 -2.32", "Al -0.09 0.61 -2.51", "N -1.03 2.25 -2.42", "Al 0.28 -3.24 -1.50", "Al -2.76 -0.90 -2.28", "Al 2.68 1.92 -2.25", "Al -5.26 0.64 -1.53", "N -1.30 -3.70 -2.34", "N 1.48 -2.28 -2.52", "Al 0.40 6.36 -2.29", "N -4.86 2.91 -4.25", "N -2.09 4.37 -4.30", "Al 1.50 4.17 -4.17", "Al -3.95 1.25 -4.25", "N 4.18 -0.72 -2.30", "N 0.23 -0.01 -4.21", "Al -1.23 2.72 -4.25", "Al -3.02 -3.78 -1.71", "N -6.24 2.13 -1.55"]}, "run_times": ["the ground state of a slab in VASP, in PBEsol and then r²SCAN and then HSE06, with its answer to a field (101 atoms): 793 s on 16 vCPUs (AMD EPYC).", "a core hole of a slab in VASP, in PBEsol and then r²SCAN and then HSE06, 10 runs (101 atoms): 282 to 594 s each on 16 vCPUs (AMD EPYC, Intel Xeon).", "a core hole of a slab in VASP, in r²SCAN and then HSE06 (101 atoms): 667 s on 16 vCPUs (Intel Xeon)."]}